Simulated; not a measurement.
{"formula": "CaSnVF6", "space_group": "P-31c", "property": "relaxed structure and formation energy", "method": {"name": "r²SCAN+U (U = 1 eV on V)", "program": "dft", "known_error": "On oxides and halides with a U in our tests, it missed measured formation enthalpies by 0.03 eV per atom and volumes by 1% on average. Its competing phases and elements may have used one too. Put on one zero, their energies agreed within 0.13 meV per atom in nine of ten, but about one magnetic run in fifty ended in another state."}, "notes": ["A learned potential took the relaxation's first steps, and DFT finished it. No distortion of lower symmetry was looked for, except any that an order of spins or orbitals brings, so the crystal may be unstable against one.", "The values with spin–orbit coupling rest on a further run, with no atom moved and the spins started along c. All the others leave it out.", "The hull is built from a list of measured and predicted phases of these elements, in the same method. Most of those were relaxed by a learned potential and then loosely by DFT, which in a few left the potential's cell as it was.", "The energies of the metals with a U, and of O₂, F₂ and Cl₂, each have a shift that is fitted to measured formation enthalpies.", "In our tests on fluorides of Cr and Co, the method favoured the metal's higher valence by about 0.2 eV per metal atom, which bears on the energy above the hull.", "Our list of phases has no other structure of this formula, so none was compared.", "In our tests on five chlorides and bromides, the gap in r²SCAN with a U was up to 1.5 eV too narrow. We have tested no fluoride, whose gap may be several eV too narrow.", "r²SCAN+U can choose the wrong magnetic order, or give one to a crystal that really has none."], "caution": "Some of these results are doubtful; see the notes after them.", "values": {"formation_energy_eV_per_atom": -3.119, "energy_above_hull_meV_per_atom": 126, "band_gap_eV": 1.98, "gap_is_direct": false, "least_direct_gap_eV": 2.0, "density_g_per_cm3": 3.85, "volume_Å3_per_atom": 15.53, "magnetic_order": "ferromagnetic", "kind_of_order_is_decided_in_this_method": false, "net_moment_μB_per_formula_unit": 3.0, "formation_energy_with_spin_orbit_eV_per_atom": -3.114, "band_gap_with_spin_orbit_eV": 1.94, "dimensions_of_bonding": 3, "is_polar": false, "nearest_neighbours_Å": {"V–F": 2.09, "Ca–F": 2.26, "Sn–F": 2.42}, "neighbours": {"Ca": "6 F at 2.26 Å [CaF₆ octahedron, angles 77 to 98°]", "Sn": "6 F at 2.42 Å [SnF₆ octahedron]", "V": "6 F at 2.09 Å [VF₆ octahedron, angles 85 to 94°]", "F": "1 V at 2.09 Å, 1 Ca at 2.26 Å and 1 Sn at 2.42 Å"}, "shortest_distances_of_other_pairs_Å": {"Ca–V": 3.31}, "lowest_mixture_of_other_formulas": [{"formula": "CaVF5", "space_group": "C2/c", "share_of_atoms": 0.583, "formation_energy_eV_per_atom": -3.652, "structure_is_from": "the Materials Project"}, {"formula": "CaSn2F6", "space_group": "P-1", "share_of_atoms": 0.25, "formation_energy_eV_per_atom": -3.04, "structure_is_from": "the Materials Project"}, {"formula": "VF3", "space_group": "R-3c", "share_of_atoms": 0.111, "formation_energy_eV_per_atom": -3.192}, {"formula": "Sn", "share_of_atoms": 0.056}], "energy_above_that_mixture_meV_per_atom": 126}, "structure": {"cell": {"a": 5.732, "c": 9.823}, "sites": [["Ca", "2c", "1/3", "2/3", 0.25], ["Sn", "2b", 0, 0, 0], ["V", "2d", "2/3", "1/3", 0.25], ["F", "12i", 0.0217, 0.3615, 0.6361]], "relaxed_in": "r²SCAN+U (U = 1 eV on V)", "before_relaxation": {"source": "a calculated one from the Alexandria database", "space_group": "P-31c", "cell": {"a": 5.802, "c": 10.005}, "sites": [["Ca", "2c", "1/3", "2/3", 0.25], ["Sn", "2b", 0, 0, 0], ["V", "2d", "2/3", "1/3", 0.25], ["F", "12i", 0.0193, 0.3588, 0.6364]]}}, "notes_on_the_results": {"notes": ["The lowest orders that were compared lie within 1 meV per magnetic atom of each other, so in this method the crystal would order only below about 10 K, if at all, unless other pairs of spins couple more strongly.", "Through its 6 F, Ca shares edges with 3 V, and corners with 6 Sn. Through its 6 F, Sn shares corners with 6 Ca and 6 V. Through its 6 F, V shares edges with 3 Ca, and corners with 6 Sn.", "The formation energy is relative to fcc Ca, grey Sn, V's fitted energy and F₂'s fitted energy.", "The magnetic order is undecided, since the lowest states are too close to rank with confidence.", "The gap depends on the order: in r²SCAN+U and on the same k-points, another state, with opposed spins and no net moment, has a gap that is 0.08 eV wider.", "Occupations of the d shells' natural orbitals, out of 1 for each spin, with U = 1 eV on V: V, majority 0.99 × 3, 0.11 × 2 and minority 0.10 × 2, 0.03 × 3.", "The band gap is indirect, from a point near k = (0.64, −0.31, 0.27) to Γ. Both edges of the gap belong to the majority spin. The least direct gap within one spin lies at Γ. Here k is in the reciprocal axes of the conventional cell."]}, "run_times": {"relaxation_and_ground_state": ["The learned potential PET-OMat, first guess at the structure, which DFT may not use (18 atoms): 7 s on 4 vCPUs (Intel Xeon).", "r²SCAN+U single point, 5 runs (18 atoms): from 6 s (48 k-points, light settings) to 21 s (48 k-points, spin-polarised) on 4 vCPUs (AMD EPYC), summing to 59 s.", "r²SCAN+U single point, 4 runs (36 atoms, spin-polarised, light settings): from 9 s to 18 s (both of those: 32 k-points) on 16 vCPUs (AMD EPYC), summing to 54 s.", "r²SCAN+U relaxation, 3 runs (18 atoms, spin-polarised): from 12 s (48 k-points, 7 steps) to 24 s (196 k-points, 2 steps) on 16 vCPUs (AMD EPYC), summing to 52 s.", "r²SCAN+U single point with band energies, 3 runs (18 atoms, 196 k-points, spin-polarised): from 12 s (bands at 15 k-points) to 21 s (bands at 51 k-points) on 16 vCPUs (AMD EPYC), summing to 47 s.", "r²SCAN+U single point with band energies (18 atoms, 32 k-points, bands at 11 k-points, spin-polarised): 22 s on 4 vCPUs (AMD EPYC).", "r²SCAN+U+SOC single point with band energies (18 atoms, 32 k-points, bands at 11 k-points): 52 s on 16 vCPUs (AMD EPYC).", "Together these used 61 vCPU-minutes."]}}